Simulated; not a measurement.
{"formula": "Sr2AlNbO6", "space_group": "Fm-3m", "property": "point defect", "of": {"defect": "Ti on Nb's site"}, "method": {"name": "r²SCAN supercell at one k-point, searched from several starting structures in PBEsol, relaxed in VASP, given its energies by single points in our DFT code, corrected for its size, and set against HSE06's band edges", "program": "VASP 6.6.1 for the supercells' structures, with our DFT code for their energies, our DFT code for the band edges and the permittivity, and pydefect 0.10.1 for the correction", "known_error": "Twenty-four acceptors' levels were 0.26 eV from measured ones on average, and mostly too deep, and localised holes were up to 0.8 eV too deep; formation energies were 0.5 eV off for Schottky and Frenkel pairs, nearly all in halides, and a like calculation of neutral oxygen vacancies was 0.8 eV off. All those tests but the oxygen vacancies' had VASP's energies for the supercells, and not our DFT code's. The cells weren't relaxed again in our DFT code, which would usually change the energies only slightly. A capture's relaxation and emission peak are more sensitive to that."}, "notes": ["Where Ti has a partly filled d or f shell, its levels are less sure, since r²SCAN misplaces such a shell.", "This Ti has no valence electron left to give once the defect's charge is −1, so at +1 the further holes are on the host's atoms. Only the nearest neighbours are listed, so longer bonds may be left out. In such a compound of Nb, HSE06's gap may be too wide as well as too narrow, and the levels' depths err with it. The edges' error also passes into the formation energies of charged states, and of those with a shallow or localised carrier.", "The remaining notes are on the crystal's structure and ground state.", "In a wide-gap oxide of Ti, V, Nb, Ta, Mo or W, the gap in r²SCAN is typically 0 to 15% below the measured edge of absorption, by our tests."], "caution": "Some of these results are doubtful; see the notes after them.", "values": {"host_band_gap_eV": 4.51, "stable_charges": null, "transition_levels": [{"charges": "+1/0", "above_valence_band_eV": null, "below_conduction_band_eV": null}, {"charges": "0/-1", "above_valence_band_eV": null, "below_conduction_band_eV": null}], "formation_energy_with_fermi_level_at_valence_band_top_eV": {"+1": null, "0": 1.08, "-1": 1.85}, "formation_energy_with_fermi_level_in_mid_gap_eV": -0.41, "growth_for_these_energies": {"favours_the_defect": "most", "chemical_potentials_from_elements_at_0_K_eV": {"Ti": -8.85, "Nb": -9.25}, "in_equilibrium_with": ["O₂ gas at 1000 K and 1 bar", "solid Sr₃Al₄O₉ (structure by analogy)", "solid Sr₄Ti₃O₁₀ from the Materials Project", "solid SrTiO₃ from the Materials Project"]}, "unpaired_electrons": {"+1": null, "0": 1, "-1": 0}, "capture_of_a_carrier": {"charge_before": 0, "captures": "electron", "zero_phonon_line_eV": 3.74, "relaxation_energy_eV": 0.94, "mean_phonon_energy_meV": 61, "huang_rhys_factor": 15.3, "classical_barrier_to_nonradiative_capture_eV": 2.08, "emission_peak_if_radiative_eV": 2.8, "emission_width_at_300_K_eV": 0.62}}, "structure": {"cell": {"a": 7.788}, "sites": [["Sr", "8c", 0.25, 0.25, 0.25], ["Al", "4a", 0, 0, 0], ["Nb", "4b", 0.5, 0.5, 0.5], ["O", "24e", 0.2455, 0, 0]], "relaxed_in": "r²SCAN", "starting_structure": "a calculated one from the Materials Cloud three-dimensional crystals database, as copied in the data set Massive Atomic Diversity"}, "ground_state": {"method": "r²SCAN", "program": "our DFT code", "energy_above_hull_meV_per_atom": 0, "magnetic_order": "none"}, "notes_on_the_results": {"notes": ["Charges from +3 to −1 were calculated, in a supercell of 60 atoms whose images lie 9.5 Å apart. There, at one mean-value k-point, away from Γ, VASP relaxed 16 defect structures with PBEsol, and then, with r²SCAN, the best at each charge that the defect held. A relaxation stops, often at its first step in the second functional, once it is predicted to gain under 4 meV more in the first or 8 meV in the second, and that gain is counted. One that runs out of steps may have up to 50 meV left. The size correction (after Kumagai and Oba) uses a static permittivity of 26.", "Aligned by the mean electrostatic potential, HSE06's valence-band top lies 0.76 eV below r²SCAN's, and its conduction-band bottom 0.31 eV above r²SCAN's, whose gap is 3.44 eV with the supercell's settings. Unless it is said below, a deep level stays put while those edges move, so its depth changes by that edge's shift.", "The formation energies and levels are from single points in our DFT code with r²SCAN, at the same k-point, on the structures that VASP relaxed: the perfect cell's and the defect's at charges of +1, 0 and −1, and also as the trapped hole distorts it. The elements' energies are our DFT code's too, as the chemical potentials are. The structures, the spins, the orbitals that decide which states count and the relaxation that follows a capture are VASP's. So are r²SCAN's own gap and band edges above, and the energy by which the perfect crystal traps a carrier, which therefore compares only roughly with the energies here. Any other structure's energy is VASP's, plus the two codes' difference at the nearest of those charges.", "The level (+1/0) isn't settled, since if the localised hole comes out too deep, it comes out too near the valence band. At the level (0/−1) the hole is localised on a single O (one with 1 Al, 4 Sr and 1 Ti neighbours). Its energy is taken from the orbital that it empties, in the distorted cell with that orbital filled, since r²SCAN would spread it out, and moves with the valence-band top from r²SCAN to HSE06.", "At a charge of −1, it has 6 O at 1.97 Å, where Nb had 6 O at 1.98 Å. At a charge of +1, it has 6 O at 1.83 to 2.01 Å, where Nb had 6 O at 1.98 Å, and lies 0.3 Å off the site, and two O have formed a bond of 1.54 Å. At a charge of 0 the defect has the localised hole. 59% of its orbital is on one O, with 17% in all on two more O nearby. The first O's bond to Al, of 1.91 Å, lengthens by 0.02 Å, its bond to Ti, of 1.97 Å, lengthens by 0.14 Å, and its 4 bonds to Sr, of 2.68 Å, lengthen by between 0.05 and 0.07 Å.", "At a charge of 0 the defect can capture an electron from the conduction-band bottom, which frees 3.74 eV. The atoms then move, by 1.9 amu^½ Å in mass-weighted distance, and give 0.94 eV to phonons, so the emission peaks at 2.80 eV. Of that relaxation, 0.41 eV is the correction for the cell's size, mostly for the ions' polarisation beyond it. The motion and its forces are only those within the cell. By the forces that set off that motion, the phonons' mean energy is 61 meV, and so the Huang–Rhys factor is 15. That makes the band 0.57 eV wide at half its height in the cold, and 0.62 eV at 300 K. The two states' parabolas cross 2.1 eV up, which is the classical barrier to capture without light. Any error in HSE06's gap passes into these energies. Stiff modes rule the phonons' mean energy, so the Huang–Rhys factor is a lower bound. This isn't the light of a transition within Ti's own d or f shells, which wasn't calculated. The electron is taken from its band's edge, though by this method it first traps itself in this crystal, by 0.37 eV, which would lower the zero-phonon line by as much. In our tests in GaN, this method's emission peaks were 0.15 to 0.9 eV too low.", "By this method a hole also traps itself in the perfect crystal, by perhaps 0.22 eV, so no more than the rest of its depth binds it to the defect.", "O₂ is taken as no richer than at 1000 K and 1 bar, and all else is at 0 K. With the Fermi level less than 2.67 eV below the conduction-band bottom its energy is below zero, so it would form until it had pushed the Fermi level back.", "With two or more holes, this defect may have a lower structure than the search found, since two O atoms can then bond, and not every pair was tried. So the values that this is likeliest to change aren't given, and the others are for the structures that were found."]}, "run_times": {"this_property": ["Our DFT code, r²SCAN single point (10 atoms, 4×4×4 k-mesh): 4 s on 4 vCPUs (Intel Xeon 6975P-C).", "Our DFT code, HSE06 single point (10 atoms, 4×4×4 k-mesh): 8 s on 16 vCPUs (Intel Xeon).", "Our DFT code, r²SCAN single point with band energies (10 atoms, 6×6×6 k-mesh, bands at 4 k-points): 6 s on 4 vCPUs (Intel Xeon 6975P-C).", "Our DFT code, r²SCAN DFPT Γ-point phonons, permittivity and Born charges with their ground state (10 atoms, 4×4×4 k-mesh, further k-points of its own for the field's response): 24 s on 4 vCPUs (AMD EPYC).", "pydefect, finite-size charge corrections, 23 runs: 1 to 4 s each on 4 vCPUs (AMD EPYC), summing to 52 s.", "Our DFT code, r²SCAN single point, 5 runs (60 atoms, 1 k-point): from 11 s to 56 s (charged cell) on 4 vCPUs (Intel Xeon), summing to 2.8 min.", "Our DFT code, r²SCAN single point with band energies (10 atoms, 6×6×6 k-mesh, bands at 16 k-points): 9 s on 4 vCPUs (Intel Xeon).", "Its runs, timed or not, include those on the perfect crystal, and any on an element, but not those behind its hull of competing phases."]}}